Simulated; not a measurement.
{"formula": "Ca2CuIrN2", "space_group": "Pmmm", "property": "electric field gradients and quadrupole couplings", "method": {"name": "r²SCAN", "program": "dft", "known_error": "These runs use's own PAW data, which differ from the ground state's."}, "notes": ["The gradients are for atoms at rest. Vzz is the tensor's principal value of largest size. A coupling is the size of eQVzz/h, for the isotope's tabulated quadrupole moment Q (Stone, IAEA, INDC(NDS)-0833, 2021). A site's number counts its element's sites in the structure's order.", "Spin–orbit coupling is left out, which can move the gradients at and beside Ir. In our tests it moved some heavy elements' by next to nothing, and Bi's in Bi₂Se₃ by over half."], "caution": "Some of these results are doubtful; see the notes after them.", "values": {"sites": {"Ca": {"Vzz_1e21_V_per_m2": 3.36, "asymmetry": 0.08, "isotope": "43Ca", "quadrupole_coupling_size_MHz": 3.32, "highest_NQR_line_MHz": 0.711}, "Cu": {"Vzz_1e21_V_per_m2": -9.49, "asymmetry": 0.53, "isotope": "63Cu", "quadrupole_coupling_size_MHz": 50.5, "highest_NQR_line_MHz": 26.4}, "Ir": {"Vzz_1e21_V_per_m2": -64.1, "asymmetry": 0.09, "Vzz_axis": "along a (towards a neighbouring N)", "isotope": "191Ir", "quadrupole_coupling_size_MHz": 1264, "highest_NQR_line_MHz": 633}, "N1": {"Vzz_1e21_V_per_m2": 3.38, "asymmetry": 0.37, "isotope": "14N", "quadrupole_coupling_size_MHz": 1.67, "highest_NQR_line_MHz": 1.41}, "N2": {"Vzz_1e21_V_per_m2": -5.32, "asymmetry": 0.17, "isotope": "14N", "quadrupole_coupling_size_MHz": 2.63, "highest_NQR_line_MHz": 2.08}}}, "structure": {"cell": {"a": 3.693, "b": 3.696, "c": 7.009}, "sites": [["Ca", "2q", 0, 0, 0.2427], ["Cu", "1f", 0.5, 0.5, 0], ["Ir", "1h", 0.5, 0.5, 0.5], ["N", "1b", 0.5, 0, 0], ["N", "1g", 0, 0.5, 0.5]], "relaxed_in": "r²SCAN", "starting_structure": "a calculated one from the Open Quantum Materials Database"}, "ground_state": {"method": "r²SCAN", "program": "dft", "energy_above_hull_meV_per_atom": 7, "magnetic_order": "none"}, "notes_on_the_results": {"notes": ["By Löwdin's projections in the DFT code, Ir's d orbitals hold 7.79 electrons, and dxy + dx²−y² − (dxz + dyz)/2 − dz² is +1.04, with z along the axis of Vzz. These counts move charge from anions to cations, so they compare only between sites with like neighbours, and to about 0.03 electron. A positive imbalance makes Vzz more positive, but uneven p orbitals, which aren't counted, often outweigh it.", "The gradient at Ir is less sure than the known error says.", "At Ca, Cu, N1 and N2, a coarser mesh of k-points may change the gradient by up to a quarter, or by 0.04 × 10²¹ V/m² where it is small."]}, "run_times": {"this_property": ["r²SCAN single point with electric field gradients (6 atoms, 3,872 k-points): 68 s on 4 vCPUs (Intel Xeon).", "r²SCAN single point with electric field gradients on a coarser k-mesh as a check (6 atoms, 2,002 k-points): 53 s on 4 vCPUs (Intel Xeon).", "r²SCAN single point (6 atoms, 900 k-points): 25 s on 4 vCPUs (AMD EPYC).", "Together these used 9.7 vCPU-minutes."]}}